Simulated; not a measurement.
{"step": "TiCpCl3* → TiCpCl2* + Cl*", "covered_by": "CH3*, 10 in the cell, or 7.1 a nm²", "abbreviations": {"Cp": "cyclopentadienyl, C5H5"}, "face": "Al₃Ti(110)", "about": "Part of a network of reactions for the thermal atomic layer deposition of Al3Ti on itself. The slab was cut from the crystal at rev-vdW-DF2's lattice (a = 3.833, c = 8.610 Å), and is 8.1 Å thick, with its lowest 57% of atoms held and Al outermost. In rev-vdW-DF2 it had the lowest surface energy of 23 endings of 9 low-index faces that aren't polar, each in its smallest cell, at chemical potentials midway between those of the film's equilibria with its two neighbouring solids. In rev-vdW-DF2's tests of this slab with Cl, CO and an adatom, a finer k-mesh than the energies' moved an energy of adsorption by up to 0.03 eV (1.9%), a wider cell (where the site was the same) by 0.007 eV (0.5%), and more held layers by 0.07 eV (4.5%), where the percentages are of those energies' mean size.", "method": "Plane-wave PAW DFT in our DFT code. rev-vdW-DF2 made the structures and vibrations, from starts that learned potentials proposed, and r²SCAN+rVV10, optB88-vdW and RPBE are single points on those structures. optB88-vdW is close kin to rev-vdW-DF2, so their agreement shows little. RPBE has no dispersion, so it binds large fragments too weakly, to the slab and to each other. A star marks what is adsorbed. Energies are electronic, with no zero-point energy unless they say so. PET-MAD ran with D3 dispersion. The slab is Al66Ti18, with its lowest 48 atoms held, in a cell of 1.40 nm² by 30 Å, with a dipole correction. Its k-mesh is 2×2 shifted for structures and 3×3 shifted for energies, which are extrapolated from a Gaussian smearing of 0.2 eV. Each energy had a search for lower electronic states. rev-vdW-DF2's also tested for a magnet, and the other methods have spin only where it found one. In a bond or a structure the slab's atoms are marked (s) and the layer's (l), and z is from the slab's highest atom under the layer alone. Atoms count as bonded within 1.22 times the sum of their covalent radii plus 0.1 Å, and hollows of different stacking aren't told apart. Wavenumbers are with the slab held still, so by the reduced mass the stretch of a bond to one of its atoms is too low, by up to about half where that atom is much the lighter. The layer is held still too, so the stretch of a heavy atom's bond to one of its light atoms can be several times too low. The layer's copies are spectators, and whatever the equation names is added to them. Every structure has that same count, which stay whole on the slab but are arranged anew, and its energy is taken against the layer alone, as its own search arranged it, which needn't be the lowest way. What is added can squeeze the spectators into the rest of a small cell, which can cost more than on a wide face at this coverage. Only a metal atom that is added, bare or in a complex, may bond to spectators, and not if one of its ligands is their like. Any other bond to one counts as another species, and so as another step. Whether such a layer would form, or last at a process's temperature, isn't tested here. Each reactant and product is at its lowest found, in a cell of its own with the whole layer. But TiCpCl3* was sought by landing the free molecule, so a lower form may lie behind a barrier. A path may pass through such a form, and the values still count from the given one.", "the_layer_alone_in_rev-vdW-DF2": {"copies_by_their_bonds": {"C to 1 Al": 10}}, "search": "The learned potential PET-MAD began 18 scans and 40 guesses with the bonds half made, tried tops in 80 further arrangements of the spectators, and refined the lowest. DFT tried 3 of its lowest paths, and a lower one may exist. Moves between sites, of the spectators too, are taken to be faster than the step.", "known_errors": ["Against 15 barriers of small molecules on Ru, Rh, Ir and NiAl, derived from measurements (three are those of functionals that match molecular beams, one of them RPBE), the mean absolute error was 0.41 eV (46% of the mean size) in rev-vdW-DF2, 0.50 (55%) in r²SCAN+rVV10, 0.35 (39%) in optB88-vdW and 0.16 (18%) in RPBE. On average rev-vdW-DF2 put the 7 from the gas 0.56 eV (77%) too low, the 5 splittings on the surface 0.29 eV (31%) too low and the 3 recombinations 0.28 eV (22%) too high. In rev-vdW-DF2, 29 differences between them of over 0.2 eV (0.87 on average) were 58% off, and 86% had the right sign. So rev-vdW-DF2 missed our pass mark (0.2 eV and 25%, with differences under 50% off and 85% right in sign). RPBE met it. Trends between faces are barely tested. No measured case had a halogen, a precursor or a large ligand, or was on Mo or a silicide.", "In all 26 whole reactions that were checked against tabulated enthalpies (of metal halides, carbonyls and RuO₄), all four methods put the way from the gaseous precursor to the film too far uphill, by a mean 1.6 to 1.9 eV a molecule (47% to 57% of the mean size). Their spread doesn't show this error, and how it's shared among the steps is unknown.", "That check is of clean faces. Among spectators only two values were checked, water's binding among O on Ru and CO's barrier to burning among O on Rh (with 0.44 of a layer, against the measured 0.5), and the mean absolute error was 0.18 eV (20% of the mean size) in rev-vdW-DF2, 0.33 (37%) in r²SCAN+rVV10, 0.18 (21%) in optB88-vdW and 0.27 (30%) in RPBE. These are too few for a pass.", "A lower arrangement may exist. A fragment that is no step's reactant has seldom had such a start.", "Of 161 random states and tops on covered faces, a search twice as long from another seed found one lower by over 0.1 eV for 29 (18%), by 1.12 eV at most, and only a higher one for 25. It found one for 1 of the 2 that had none.", "In 14 random cases with no spin in the narrower cells, VASP's r²SCAN+rVV10 gave the saddles' heights over their two ends within 0.008 eV of this program's on average (1.0% of their mean size), and 0.04 eV at worst."], "outcome": "The top is a saddle that was converged on DFT's forces, with a negative curvature along its mode. DFT relaxations from its two sides gave the structures before and after it. Those could stop at 0.05 eV/Å, so either may be a shelf and no true minimum.", "top_above_the_reactants_eV": {"covered": {"rev-vdW-DF2": 0.97, "r²SCAN+rVV10": 0.75, "optB88-vdW": 1.0, "RPBE": 1.6, "range": "0.85 eV, 79% of their mean size (0.25 eV without RPBE)"}, "clean": {"r²SCAN+rVV10": 0.4, "RPBE": 0.58}}, "top_above_the_free_molecule_eV": {"covered": {"rev-vdW-DF2": 0.51, "r²SCAN+rVV10": 0.26, "optB88-vdW": 0.37, "RPBE": 1.76, "range": "1.50 eV, 207% of their mean size (0.25 eV without RPBE)", "signs": "agree"}, "clean": {"r²SCAN+rVV10": -0.72, "optB88-vdW": -0.78, "RPBE": 0.47}}, "rise_of_the_top_from_the_clean_face_eV": {"r²SCAN+rVV10": 0.98, "optB88-vdW": 1.15, "RPBE": 1.28, "signs": "agree"}, "rates": {"about": "By transition-state theory, at kT/h over the highest in free energy of the top and the two sides, with no tunnelling, diffusion or count of equivalent paths. Where two fragments meet, a constant is per site, and is to be multiplied by both coverages. The adsorbate's atoms vibrate harmonically on a rigid slab, with imaginary modes and those under 50 cm⁻¹ raised to that, which understates the entropy of what is loosely bound. They leave out the layer's own vibrations and the entropy of its arrangements. The products apart have no energy here, so no rise to them is counted.", "°C": [200, 300, 400], "forward": {"rev-vdW-DF2_zero_point_change_to_the_top_eV": -0.03, "rev-vdW-DF2_prefactor_over_the_top_at_300_°C_per_s": "5.5e+12", "log10_rate_constant_per_s": {"rev-vdW-DF2": [2.7, 4.5, 5.7], "r²SCAN+rVV10": [5.0, 6.4, 7.4], "optB88-vdW": [2.4, 4.2, 5.5], "RPBE": [-4.0, -1.1, 1.0], "range": [9.0, 7.5, 6.4], "range_without_RPBE": [2.6, 2.2, 1.9]}}, "from_the_gas": {"about": "Of an ideal gas that is trapped at every collision, and then either leaves or takes this step, on 15 sites a nm². It assumes a free way to where the path begins, which may be a ready hole in the layer, so the real chance may be orders of magnitude lower.", "collisions_per_site_and_s_at_10_Pa": [5500.0, 5000.0, 4600.0], "log10_chance_per_collision_if_the_way_in_is_free": {"rev-vdW-DF2": [-10.3, -9.2, -8.3], "r²SCAN+rVV10": [-7.6, -6.9, -6.4], "optB88-vdW": [-8.8, -7.9, -7.3], "RPBE": [-23.6, -20.1, -17.7], "range": [16.0, 13.2, 11.3], "range_without_RPBE": [2.7, 2.3, 1.9]}}}, "in_rev-vdW-DF2": {"apart": {"TiCpCl3*": "it lies clear of the slab"}, "along_the_path": {"before": {"eV_against_the_top_on_the_structures_mesh": -0.91, "parting_Ti1–Cl12_Å": 2.25, "bonded": "it lies clear of the slab"}, "top": {"eV_against_the_top_on_the_structures_mesh": 0.0, "parting_Ti1–Cl12_Å": 3.55, "bonded": "Cl to 1 Al"}, "after": {"eV_against_the_top_on_the_structures_mesh": -0.01, "parting_Ti1–Cl12_Å": 4.03, "bonded": "Cl to 1 Al and 1 Ti"}}, "at_the_top": {"bonds_to_the_slab_Å": {"Cl12–Al(s)": [2.27]}, "own_bonds_Å": {"Ti1–C2": 2.38, "Ti1–C4": 2.36, "C2–C4": 1.42, "Ti1–C6": 2.31, "C4–C6": 1.42, "Ti1–C8": 2.32, "C6–C8": 1.43, "Ti1–C10": 2.35, "C2–C10": 1.42, "C8–C10": 1.42, "Ti1–Cl13": 2.23, "Ti1–Cl14": 2.24}, "bader_charge_e": "not given, as its basins were doubtful", "work_function_eV": {"the_layer_alone": 4.74, "with_it": 4.34}, "moment_of_the_cell_μB": 0.95, "wavenumbers_cm-1": "15 27 34 36 45 53 57 80 104 117 124 129 244 281 294 322 427 439 594 595 792 798 808 831 832 886 898 1009 1010 1055 1059 1123 1253 1354 1361 1426 1427 3123 3137 3145 3153 3160", "to_the_nearest_spectators_Å": ["H3–H(l) 2.42", "Cl12–H(l) 2.50", "H3–H(l) 2.52"], "structure_Å": "Ti1 0.00 0.00 4.81; C2 0.44 2.33 5.00; H3 1.03 2.86 4.25; C4 0.94 1.70 6.15; H5 1.99 1.62 6.43; C6 -0.14 1.09 6.84; H7 -0.08 0.51 7.76; C8 -1.33 1.38 6.11; H9 -2.33 1.04 6.36; C10 -0.97 2.14 4.96; H11 -1.65 2.50 4.20; Cl12 -0.40 -1.04 1.44; Cl13 -1.50 -1.65 4.92; Cl14 2.05 -0.60 4.13; Al(s) -0.09 0.47 -0.23; H(l) 1.80 4.13 2.35; H(l) -2.38 -2.39 2.17; H(l) -0.34 3.82 2.37"}}, "notes": ["TiCpCl3* is bound differently on the clean face (Cl to 1 Al (×2)), so the two faces' values are of unlike states.", "The two faces' tops are bound in unlike ways, so their difference includes a change of path.", "In RPBE the reactant lies above the free molecule at this structure, so barriers and rates from that state mean little there."], "doubts": ["Some of these results are doubtful; see the notes after them."], "notes_on_the_results": {"doubts": ["In rev-vdW-DF2 1 of 7 starts of TiCpCl3* didn't stay as they were. The lowest of those moved an atom of the surface by 2.3 Å, 0.04 eV above the given state.", "TiCpCl3* on the clean face has a moment in r²SCAN+rVV10 that differs from rev-vdW-DF2's by over 2 μB, so that energy may include the slab's own magnetism.", "On a rigid slab the saddle has no imaginary mode, so its lowest one is left out of the rates.", "The top had the program's warning on its electronic state: unconfirmed state.", "The layer itself may not last. In rev-vdW-DF2 a structure of it in which one of the slab's atoms left its site lay 0.38 eV lower, and was set aside.", "The clean face's top has a moment in r²SCAN+rVV10 that differs from rev-vdW-DF2's by over 2 μB, so that energy may include the slab's own magnetism."]}, "run_times": ["a search for a fragment's layers with the learned potential PET-MAD (172 atoms): 10,396 s on 16 vCPUs (AMD EPYC).", "anneals by molecular dynamics, and relaxations with a learned potential, and not DFT (124 atoms): 43 s on one shared H100.", "relaxations with a learned potential, and not DFT (124 atoms): 2 s on one shared H100.", "rev-vdW-DF2 relaxation of a slab in our DFT code, 5 runs (124 atoms): 133 to 407 s each on 16 vCPUs (AMD EPYC, Intel Xeon).", "rev-vdW-DF2 single point on a slab in our DFT code, with a search for lower electronic states, 3 runs (124 atoms): 26 to 340 s each on 16 vCPUs (AMD EPYC, Intel Xeon).", "a search for a fragment's poses with the learned potential PET-MAD (98 atoms): 446 s on 16 vCPUs (AMD EPYC).", "a search for a step's saddles with the learned potential PET-MAD, 2 runs (98 to 138 atoms): 3,173 to 4,804 s each on 16 vCPUs (Intel Xeon).", "a search for a fragment's poses among spectators with the learned potential PET-MAD (138 atoms): 832 s on 16 vCPUs (Intel Xeon).", "rev-vdW-DF2 search for a saddle and its ends in our DFT code, with the learned potential PET-MAD choosing the steps (138 atoms): 3,787 s on 16 vCPUs (Intel Xeon).", "r²SCAN+rVV10 single point on a slab in our DFT code, with a search for lower electronic states (124 atoms): 296 s on 16 vCPUs (Intel Xeon).", "optB88-vdW single point on a slab in our DFT code, with a search for lower electronic states (124 atoms): 45 s on 16 vCPUs (AMD EPYC).", "RPBE single point on a slab in our DFT code, with a search for lower electronic states (124 atoms): 34 s on 16 vCPUs (AMD EPYC).", "rev-vdW-DF2 single point on a slab in our DFT code, with a search for lower electronic states (138 atoms): 180 s on 32 vCPUs (Intel Xeon).", "r²SCAN+rVV10 single point on a slab in our DFT code, with a search for lower electronic states (138 atoms): 953 s on 32 vCPUs (AMD EPYC).", "optB88-vdW single point on a slab in our DFT code, with a search for lower electronic states (138 atoms): 148 s on 32 vCPUs (AMD EPYC).", "RPBE single point on a slab in our DFT code, with a search for lower electronic states (138 atoms): 132 s on 32 vCPUs (Intel Xeon).", "rev-vdW-DF2 force constants of an adsorbate by finite differences in our DFT code, 3 runs (138 atoms): 1,044 to 2,180 s each on 16 vCPUs (Intel Xeon)."]}